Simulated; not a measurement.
{"formula": "YZr2Zn3", "space_group": "P4/mmm", "property": "orbital make-up of the electronic states", "method": {"name": "r²SCAN, with Löwdin's projections of the states", "program": "our DFT code", "known_error": "In our tests on 61 crystals, our DFT code and VASP agreed within 0.05 eV on a centre and 1 point on a share nine times in ten, but another choice of orbitals often changes a share by 10 to 60% of itself, and typically moves a centre by 0.1 eV, or by 0.3 for an early metal's d and 0.7 for a metal's p."}, "notes": ["Our DFT code projects the states on free atoms' orbitals, made orthogonal by Löwdin's method, and our own script averages over energy, so counts and shares are approximate.", "A shell's centre is the mean energy of the middle 80% of its filled states, over all its element's atoms, and its marks are the means around their 10% and 90% points. Its count includes its share of the bonds, so a formally empty shell has one too.", "In our tests against measurement (in arXiv:1505.05245 and arXiv:2007.11150), r²SCAN put the d states of Zn and Cd 1.6 to 3.2 eV too high.", "Energies are from the Fermi level, and states are counted down to −17 eV. A shell may have gaps between its marks, so its centre is a mean and needn't be a level. Weight in a distant band can pull a mark far out, and the centre too.", "Densities of states are of both spins, and are converged to about 5%, except beside narrow peaks and in dips. Those at the Fermi level are averaged over about 0.1 eV, so beside a steep edge they take in its tail.", "The rest of the states lies in shells that aren't named, such as most elements' outer s, or in no orbital, as between the atoms. Most metals' empty p shells aren't projected on, so their neighbours' counts and shares take in part of that weight.", "The d shell of Y is wide enough to take in part of the neighbours' states, so its weight in the filled states and at the Fermi level can be too high."], "structure": {"cell": {"a": 3.402, "c": 10.16}, "sites": [["Y", "1a", 0, 0, 0], ["Zr", "2g", 0, 0, 0.3404], ["Zn", "1d", 0.5, 0.5, 0.5], ["Zn", "2h", 0.5, 0.5, 0.1865]], "relaxed_in": "r²SCAN", "starting_structure": "a calculated one from the Alexandria database"}, "values": {"filled_shells": {"Y 4d": {"electrons_per_atom": 2.6, "centre_eV": -1.75, "lower_mark_eV": -4.9, "upper_mark_eV": -0.2}, "Zr 4d": {"electrons_per_atom": 3.5, "centre_eV": -1.62, "lower_mark_eV": -4.8, "upper_mark_eV": -0.3}, "Zn 3d": {"electrons_per_atom": 9.9, "centre_eV": -7.21, "lower_mark_eV": -7.4, "upper_mark_eV": -7.0}}, "states_at_the_fermi_level_per_eV_per_atom": 0.58, "mean_states_per_eV_per_atom_in_ranges_from_the_fermi_level": {"−1.5 to 0 eV": 0.77, "−0.3 to 0 eV": 0.69, "0 to 0.3 eV": 0.48, "0 to 1.5 eV": 0.67}, "shares_at_the_fermi_level_percent": {"Zr 4d": 47, "Y 4d": 33, "Zn 3d": 1, "the rest": 20}, "states_at_the_fermi_level_per_eV_per_atom_of_its_element": {"Y 4d": 1.13, "Zr 4d": 0.81, "Zn 3d": 0.013}}, "ground_state": {"method": "r²SCAN", "program": "our DFT code", "energy_above_hull_meV_per_atom": 23, "magnetic_order": "none"}, "notes_on_the_results": {"notes": ["Within 1.5 eV of the Fermi level the density of states, per eV and atom and averaged over about 0.1 eV, is highest (1.23) at −0.40 eV. It stays above half of that from −0.93 to −0.12 eV. Within 1.5 eV of the Fermi level it is lowest (0.36) at +0.40 eV."]}, "run_times": {"this_property": ["Our DFT code, r²SCAN single point with density of states (6 atoms, 400 k-points, 2,527-point k-mesh for the density of states): 27 s on 4 vCPUs (AMD EPYC)."]}}